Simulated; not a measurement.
{"formula": "Ge3N4", "space_group": "Fd-3m", "property": "the band gap in the modified Becke–Johnson potential, a semilocal stand-in for a hybrid", "method": {"name": "the mBJ potential, starting from the crystal as relaxed in r²SCAN", "program": "VASP 6.6.1", "run_in": "mBJ", "in_general": "Tran and Blaha's potential (2009) is made for gaps. It is self-consistent on the ground state's structure and magnetic order, without spin–orbit coupling. In our tests against measured gaps, it erred by 0.2 eV without bias for 29 common s–p semiconductors, where r²SCAN was 0.55 too low. mBJ averaged 0.7 too low for wide-gap insulators, 0.4 for empty d shells and 1.3 for copper(I). Open d shells can be far off. VASP gives the potential and its levels, and our own scripts find the band edges.", "caveats": ["The authors of mBJ fitted its two parameters to the measured band gaps of 23 solids, and this crystal may have been among them."]}, "structure": {"origin_choice": 2, "cell": {"a": 8.215}, "sites": [["Ge", "8a", 0.125, 0.125, 0.125], ["Ge", "16d", 0.5, 0.5, 0.5], ["N", "32e", 0.2581, 0.2581, 0.2581]], "relaxed_in": "r²SCAN", "starting_structure": "a calculated one from the Materials Project"}, "values": {"band_gap_in_mBJ_in_eV": 3.5, "excess_of_the_least_direct_gap_over_the_band_gap_in_mBJ_in_eV": 0}, "notes_on_the_results": {"notes": ["Band gap in mBJ, by VASP, on the structure that r²SCAN gave: 3.50 eV, direct, at Γ.", "The potential's strength c, which follows from the cell's mean of |∇ρ|/ρ, is 1.33. Becke and Johnson's own potential has c = 1.", "Band gap in r²SCAN itself, by our DFT code in the ground state: 2.68 eV, indirect, from a point near k = (0.56, 0.56, 0) to Γ. Here k is in the reciprocal axes of the conventional cell."]}, "run_times": {"this_calculation": ["VASP, mBJ ground state and band-edge search (14 atoms, 4×4×4 k-mesh): 1.8 min on 16 vCPUs (AMD EPYC)."]}}